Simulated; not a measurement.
{"formula": "BP", "space_group": "F-43m", "property": "an insulator's quasiparticle gap, as photoemission measures it", "method": {"name": "G₀W₀, starting from the crystal as relaxed in r²SCAN", "program": "dft", "settings": {"start": "HSE06"}, "as_run": ["G₀W₀ from HSE06, by the DFT code, on the structure that r²SCAN relaxed in the DFT code, with the screening's full dependence on frequency and without spin–orbit coupling or phonons."], "by_quantity": ["band gap, least direct gap: G₀W₀ from HSE06"], "in_general": "One step of many-body perturbation theory corrects a starting functional's band edges for screened exchange and correlation. Excitons, phonons and spin–orbit coupling, which usually lower absorption edges, are left out. Started from r²SCAN it averaged 0.1 eV above 24 simple solids' measured gaps, and started from HSE06 0.3, scattering by 0.2. From r²SCAN, shallow filled d levels left gaps too narrow, by 1.4 eV in CuCl and 0.5 in ZnO, probably partly because our basis is incomplete. The DFT code calculates the quasiparticle levels. Our own scripts extrapolate them in plane waves and k-points, interpolate the corrections onto the crystal's denser bands, and for heavy atoms may estimate spin–orbit coupling from its effect in r²SCAN."}, "notes": ["G₀W₀ from HSE06, by the DFT code, on the structure that r²SCAN relaxed in the DFT code, with the screening's full dependence on frequency and without spin–orbit coupling or phonons."], "caution": "Some of these results are doubtful; see the notes after them.", "values": {"band_gap_by_G₀W₀_from_HSE06_in_eV": 2.32, "least_direct_gap_by_G₀W₀_from_HSE06_in_eV": 4.76, "excess_of_the_least_direct_gap_over_the_band_gap_by_G₀W₀_from_HSE06_in_eV": 2.44}, "structure": {"cell": {"a": 4.537}, "sites": [["B", "4a", 0, 0, 0], ["P", "4c", 0.25, 0.25, 0.25]], "relaxed_in": "r²SCAN", "starting_structure": "a measured one from the Crystallography Open Database"}, "notes_on_the_results": {"notes": ["Band gap by G₀W₀: 2.32 eV, indirect, from Γ to a point near k = (0.83, 0, 0). The least direct gap is 4.76 eV, at Γ. Here k is in the reciprocal axes of the conventional cell.", "In HSE06, G₀W₀'s two edge states lie 1.96 eV apart. With bare exact exchange in place of HSE06's exchange and correlation they would lie 7.2 eV apart, so screening takes back 4.9 eV. The quasiparticles' weights Z are 0.81 at the top and 0.82 at the bottom.", "Convergence: 512 k-points, with the screening and the empty bands cut off at 100 eV, give an unconverged 2.12 eV. Extrapolating the mesh, from 216 and 512 points, changes that by +0.01 eV. Extrapolating the basis, by runs with harder PAW files and cutoffs of up to 600 eV on a coarser mesh, from r²SCAN, changes it by +0.20 eV. An edge lies between the mesh's points, where the correction is interpolated. The numerical error is about ±0.06 eV, mostly from the basis."], "on_the_method": {"caveats": ["An edge lies between the mesh's points, where the correction is interpolated. The numerical error is about ±0.06 eV, mostly from the basis."], "uncertainty_of_the_calculation": {"band gap": "0.06 eV"}}}, "run_times": {"this_calculation": ["G₀W₀@HSE06 quasiparticle energies with their ground state, 2 runs (2 atoms, 57 bands, 100 eV screening cutoff): 15 s (6×6×6 k-mesh) and 31 s (8×8×8 k-mesh) on 4 vCPUs (AMD EPYC).", "G₀W₀@r²SCAN quasiparticle energies with their ground state, 4 runs (2 atoms, 16 k-points): from 2 s (57 bands, 100 eV screening cutoff) to 27 s (783 bands, 600 eV screening cutoff) on 4 vCPUs (Intel Xeon), summing to 46 s.", "r²SCAN single point with band energies (2 atoms, 7×7×7 k-mesh, bands at 38 k-points): 1 s on 4 vCPUs (Intel Xeon).", "Together these used 6.2 vCPU-minutes."]}}